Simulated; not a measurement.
{"film": "amorphous SiO₂ of low density", "guest": "Y", "method": "Plane-wave PAW DFT in our DFT code, at Γ, in fixed periodic cells with one added atom of the guest. Many starts were proposed by a learned potential, and r²SCAN found every structure here, with a cutoff of 330 eV, coarse grids and a held total spin. Energies are single points at those structures, with a free spin and the program's search for lower electronic states, in r²SCAN, r²SCAN+rVV10 and PBEsol at 570 eV, and in HSE06 and DD-PBE0 at 510 eV. (The cutoffs are smooth, and the program's warnings quote their upper ends, 10% higher.) Another method may prefer another site, spin or path than r²SCAN's. DD-PBE0 is PBE0 with 1/ε∞ of exact exchange, here 0.51. A full shell with a wide gap was tested for a magnetic state only in r²SCAN. There is no spin–orbit coupling, and no thermal or zero-point term. A cell's highest filled and lowest empty Kohn–Sham levels are given where they lie at the guest, shifted for its images, which can put them outside the gap.", "cells": "The film is modelled by 5 periodic cells, with no surface, which were chosen from 12 for a low energy and a wide gap. Each was built from chosen groups, with no dangling bond, by Wooten, Winer and Weaire's bond switching on our own rough springs, at a chosen 1.8 g/cm³, so its chemistry is assumed, and a deposited film has more defects. The learned potential PET-MAD-S 1.6 then relaxed each, with or without a brief anneal, and kept whichever of 60 or more local disturbances lowered it, and r²SCAN+rVV10 relaxed it to zero stress. This record uses 2 of them.", "check_against_measurements": "We found no measured energy of solution or charge level to check these against. Ten ions' bonds in silica, two silicate glasses and As₂Se₃ were a mean of 3.7% from those in X-ray absorption, and mostly too long, which missed our mark of 3%. The measured ions have compensating charges nearby, which these lack, and six are in a glass of another composition.", "known_errors": "Cells scatter by a median 0.14 eV, and in 10 trials another seed's first search moved the stablest energy by a mean of 0.15 eV (each about 6% of a typical one), and at worst by 0.65 eV. In cells four times as large, 9 energies at charge +1 moved by a mean of 0.02 eV (about 1%), 16 at +2 by 0.10 eV (2%), and 10 at higher charges by 0.25 eV (5%), and at worst by 0.53 eV. About a tenth of charged sites have a potential that is centred away from the guest, and can be further off. VASP's r²SCAN, at the same structures, differed from 21 energies of solution by a mean of 0.04 eV (1.5%). A search twice as hard found a site over 0.1 eV lower for 16 of 81 charges, and ended that much higher for 3. Real films have rarer and deeper sites, and other defects, than a few small cells do, and their density may differ.", "film_alone": {"atoms_in_a_cell": {"Si": 36, "O": 72}, "density_g_per_cm3": 1.97, "r²SCAN_permittivity_at_Γ_as_a_median_of_three_cells": {"static": 3.31, "optical": 1.98}, "gap_at_Γ_eV": {"r²SCAN": 6.48, "r²SCAN+rVV10": 6.36, "PBEsol": 5.73, "HSE06": 7.53, "DD-PBE0": 10.99}}, "definitions": "An energy of solution is that of moving one atom from its own crystal (hcp Y, relaxed in each semilocal method on a dense mesh), or from the vacuum, to the lowest site found in a cell. Any electrons go to or from the middle of that method's gap. A real contact sets another Fermi level, and each eV higher adds the charge × 1 eV, so a negative energy needn't mean that the metal dissolves. A charge is the whole cell's, and needn't be the guest's oxidation state. Its images are corrected by Kumagai and Oba's scheme. Charges from 0 to +2 were tried. A learned potential relaxed over 100 starts in a cell, in its voids and its bonds, and at each charge r²SCAN relaxed the lowest few and some others. In cell 2 r²SCAN also started from low sites found there for Sc. The guest replaces no atom, so a slow reaction with the film could end lower. A charge has values only if r²SCAN leaves no loose electron, hole or spin in the film in at least half of the cells, though the film's own bonds may take up or give a pair of electrons. A level under 0 or over the gap lies in a band. Two of the film's atoms count as bonded up to 0.33 Å over their covalent radii's sum, unless both are Si, Ge, B or P and they share two or more N, O or C neighbours. A bond is listed as broken or made only if their distance also changes by over 0.5 Å, and a metal's contacts with metals, Si or Ge aren't listed.", "stablest_charge_at_mid-gap": {"r²SCAN": "+1", "r²SCAN+rVV10": "+1", "PBEsol": "+1", "HSE06": "+1", "DD-PBE0": "+1"}, "its_mean_energy_of_solution_eV": {"from_its_crystal": {"r²SCAN": -1.24, "r²SCAN+rVV10": -1.33, "PBEsol": -1.13}, "from_the_free_atom": {"r²SCAN": -5.35, "r²SCAN+rVV10": -5.67, "PBEsol": -5.75, "HSE06": -5.46, "DD-PBE0": -5.84}}, "references'_moments_μB": {"the_free_atom": 1.0, "an_atom_of_its_crystal": {"r²SCAN": 0.7, "r²SCAN+rVV10": 0.6, "PBEsol": 0.0}}, "mean_charge_levels_over_the_valence_edge_eV": {"r²SCAN": {"+2/+1": 1.77, "+1/0": 4.94}, "r²SCAN+rVV10": {"+2/+1": 1.86, "+1/0": 4.87}, "PBEsol": {"+2/+1": 1.23, "+1/0": 4.67}, "HSE06": {"+2/+1": 2.41, "+1/0": 5.92}, "DD-PBE0": {"+2/+1": 4.75, "+1/0": 8.22}}, "methods_agree_on": {"the_stablest_charge": true, "the_sign_from_its_crystal": true, "the_sign_from_the_free_atom": true}, "by_charge": {"0": {"mean_from_its_crystal_eV": {"r²SCAN": 0.47, "r²SCAN+rVV10": 0.36, "PBEsol": 0.67}, "mean_from_the_free_atom_eV": {"r²SCAN": -3.65, "r²SCAN+rVV10": -3.98, "PBEsol": -3.94, "HSE06": -3.3, "DD-PBE0": -3.11}, "r²SCAN_lowest_sites": {"cell 1": {"from_its_crystal_eV": 0.43, "film's_bonds_changed": {"broken": {"Si–O": 2}}, "neighbours_Å": "O 2.06, O 2.11, O 2.26, O 2.35, O 2.52, O 2.69", "guest's_Bader_charge_e": 2.22, "cell's_moment_μB": 1.0, "guest's_Hirshfeld_moment_μB": 0.14, "highest_filled_level": {"over_the_film's_valence_edge_eV": 4.28, "share_on_the_guest": 0.08}, "lowest_empty_level": {"over_the_film's_valence_edge_eV": 6.02, "share_on_the_guest": 0.16}, "atoms_within_3.6_Å_of_the_guest_xyz": "O -0.58 -1.96 -0.28; O -1.39 1.59 0.00; O 2.01 0.30 -1.00; O 1.30 1.65 1.05; O -0.29 0.25 2.49; O -1.07 0.71 -2.36; Si 2.79 0.73 0.64; Si -2.06 1.66 -1.43; Si 0.50 1.72 2.46; Si 2.65 -0.40 -2.31"}, "cell 2": {"from_its_crystal_eV": 0.51, "film's_bonds_changed": {"broken": {"Si–O": 2}}, "neighbours_Å": "O 2.05, O 2.05, O 2.33, O 2.65, O 2.74, O 3.12", "guest's_Bader_charge_e": 2.21, "cell's_moment_μB": 1.0, "guest's_Hirshfeld_moment_μB": 0.18, "highest_filled_level": {"over_the_film's_valence_edge_eV": 4.22, "share_on_the_guest": 0.12}, "lowest_empty_level": {"over_the_film's_valence_edge_eV": 5.94, "share_on_the_guest": 0.17}, "atoms_within_3.6_Å_of_the_guest_xyz": "O 1.34 -1.24 0.94; O -1.78 -0.89 0.51; O -0.45 2.16 0.74; O -0.48 1.30 -2.26; O -0.25 0.50 2.68; Si 0.66 1.88 2.16; O -1.59 -1.51 -2.22; O 0.46 -2.79 -1.47; O -2.48 2.26 -0.81; Si -1.91 2.84 0.62; Si -2.89 -1.37 1.55; O 1.49 -0.17 -3.22; Si 2.54 -1.65 1.89"}}}, "+1": {"mean_from_its_crystal_eV": {"r²SCAN": -1.24, "r²SCAN+rVV10": -1.33, "PBEsol": -1.13}, "mean_from_the_free_atom_eV": {"r²SCAN": -5.35, "r²SCAN+rVV10": -5.67, "PBEsol": -5.75, "HSE06": -5.46, "DD-PBE0": -5.84}, "r²SCAN_lowest_sites": {"cell 1": {"from_its_crystal_eV": -1.15, "charge_correction_in_that_eV": 0.51, "film's_bonds_changed": {"broken": {"Si–O": 4}, "made": {"Si–O": 2, "Si–Si": 1}}, "neighbours_Å": "O 2.06, O 2.09, O 2.34, O 2.40, O 2.88, O 2.96", "guest's_Bader_charge_e": 2.29, "cell's_moment_μB": 0, "lowest_empty_level": {"over_the_film's_valence_edge_eV": 5.23, "share_on_the_guest": 0.32}, "atoms_within_3.6_Å_of_the_guest_xyz": "O -0.42 1.72 -1.05; O 1.64 -1.19 -0.50; O -1.60 -1.31 -1.09; O -0.45 1.06 2.10; O 0.05 -1.39 2.51; O -2.91 0.57 0.07; O 0.01 -3.12 -0.07; Si 1.63 -2.73 -0.04; Si -3.11 -0.54 -1.10; Si -0.40 -0.06 3.35; Si -1.25 -2.96 -1.03; Si -0.72 3.28 -0.80; Si -1.18 2.60 2.16"}, "cell 2": {"from_its_crystal_eV": -1.33, "charge_correction_in_that_eV": 0.47, "film's_bonds_changed": {"broken": {"Si–O": 2}, "made": {"Si–Si": 1}}, "neighbours_Å": "O 2.01, O 2.05, O 2.38, O 2.48, O 2.49, O 3.03", "cell's_moment_μB": 0, "atoms_within_3.6_Å_of_the_guest_xyz": "O -0.84 0.03 1.83; O -1.29 -1.51 -0.51; O 2.34 -0.24 0.34; O -0.40 1.11 -2.18; O -0.15 2.48 -0.11; O 1.35 -2.51 1.02; Si -0.08 2.70 -1.76; Si -1.34 -1.15 2.79; Si 2.64 -1.59 1.30; Si -2.16 -1.99 -1.75; Si -1.07 0.06 -3.34"}}}, "+2": {"mean_from_its_crystal_eV": {"r²SCAN": 0.23, "r²SCAN+rVV10": -0.01, "PBEsol": 0.5}, "mean_from_the_free_atom_eV": {"r²SCAN": -3.88, "r²SCAN+rVV10": -4.35, "PBEsol": -4.11, "HSE06": -4.1, "DD-PBE0": -5.1}, "r²SCAN_lowest_sites": {"cell 1": {"from_its_crystal_eV": 0.33, "charge_correction_in_that_eV": 1.74, "film's_bonds_changed": "none", "neighbours_Å": "O 2.34, O 2.42, O 2.44, O 2.51, O 2.51, O 2.53, O 2.59", "guest's_Bader_charge_e": 1.73, "cell's_moment_μB": 1.0, "guest's_Hirshfeld_moment_μB": 0.69, "highest_filled_level": {"over_the_film's_valence_edge_eV": 2.77, "share_on_the_guest": 0.64}, "atoms_within_3.6_Å_of_the_guest_xyz": "O -1.66 -1.65 -0.06; O -2.34 0.60 0.24; O -0.51 2.36 0.38; O 2.08 -0.23 -1.39; O 2.24 0.43 1.06; O 0.58 1.75 -1.74; O 1.18 -1.76 1.48; Si 1.96 -0.58 2.35; Si -2.16 2.20 0.55; Si 1.62 0.82 -2.58; Si 3.20 -0.04 -0.20; Si -3.11 -0.85 0.09; Si 0.31 3.10 -0.87; Si -1.22 -3.14 -0.58; O 0.99 0.16 3.37"}, "cell 2": {"from_its_crystal_eV": 0.13, "charge_correction_in_that_eV": 1.78, "film's_bonds_changed": {"broken": {"Si–O": 1}}, "neighbours_Å": "O 2.01, O 2.36, O 2.37, O 2.38, O 2.50, O 2.67, O 2.96", "guest's_Bader_charge_e": 2.32, "cell's_moment_μB": 1.0, "guest's_Hirshfeld_moment_μB": 0.01, "highest_filled_level": {"over_the_film's_valence_edge_eV": -0.49, "share_on_the_guest": 0.01}, "lowest_empty_level": {"over_the_film's_valence_edge_eV": 2.4, "share_on_the_guest": 0.03}, "atoms_within_3.6_Å_of_the_guest_xyz": "O -1.44 -0.55 1.29; O 1.46 0.31 1.83; O -0.37 1.66 -1.64; O -1.48 -1.15 -1.47; O 0.52 -2.36 -0.64; O -0.22 2.25 1.42; O 1.64 0.29 -2.45; Si -1.00 -2.72 -1.19; Si 0.74 1.64 2.64; Si 0.79 1.62 -2.86; O -2.25 2.53 -0.08; Si -1.95 2.26 -1.66"}}}}, "doubts": ["The cells are too small for a higher charge, which may be stabler."], "run_times": ["the guest's starting places, by geometry alone, 2 runs: 11 to 18 s each on 4 vCPUs (AMD EPYC 9755).", "relaxations with a learned potential, and not DFT, 12 runs (109 atoms): 4 to 24 s each on one shared H100.", "relaxations at each charge, in r²SCAN at the searches' cutoff, in our DFT code, 2 runs (109 atoms): 95 to 99 s each on one H100.", "relaxations at each charge, in r²SCAN at the searches' cutoff, in our DFT code, 4 runs (109 atoms): 225 to 806 s each on 4 vCPUs (AMD EPYC 9755).", "single points in r²SCAN, then r²SCAN+rVV10, then PBEsol, with the search for lower states, in our DFT code, 8 runs (108 to 109 atoms): 68 to 294 s each on 8 vCPUs (AMD EPYC, AMD EPYC 9755, Intel Xeon).", "single points in HSE06, then DD-PBE0, with the search for lower states, in our DFT code, 2 runs (108 atoms): 13 to 14 s each on one H200.", "relaxations of the film with the guest taken out, in r²SCAN at the searches' cutoff, in our DFT code, 3 runs (108 atoms): 271 to 493 s each on 4 vCPUs (AMD EPYC 9755).", "single points in r²SCAN, with the search for lower states, in our DFT code (108 atoms): 45 s on 8 vCPUs (AMD EPYC 9755).", "single points in HSE06, then DD-PBE0, with the search for lower states, in our DFT code, 6 runs (109 atoms): 25 to 31 s each on one H100.", "the free atom in r²SCAN, in our DFT code (1 atoms): 145 s on 8 vCPUs (AMD EPYC).", "the free atom in r²SCAN+rVV10, in our DFT code (1 atoms): 207 s on 8 vCPUs (AMD EPYC).", "the free atom in PBEsol, in our DFT code (1 atoms): 84 s on 8 vCPUs (AMD EPYC).", "the free atom in HSE06, in our DFT code (1 atoms): 171 s on 8 vCPUs (AMD EPYC).", "the free atom in DD-PBE0, in our DFT code (1 atoms): 1,013 s on 8 vCPUs (AMD EPYC 9755).", "the guest's own crystal, relaxed in r²SCAN, in our DFT code (2 atoms): 64 s on 8 vCPUs (AMD EPYC).", "the guest's own crystal, relaxed in r²SCAN+rVV10, in our DFT code (2 atoms): 63 s on 8 vCPUs (AMD EPYC).", "the guest's own crystal, relaxed in PBEsol, in our DFT code (2 atoms): 26 s on 8 vCPUs (AMD EPYC)."]}